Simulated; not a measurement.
{"step": "AlH(CH3)2Cl* → Al(CH3)2Cl* + H*", "face": "NiAl(110)", "about": "Part of a network of reactions for the thermal atomic layer deposition of NiAl on itself. The slab was cut from the crystal at rev-vdW-DF2's lattice (a = 2.881 Å), and is 6.2 Å thick, with its lowest 50% of atoms held and Al and Ni outermost. In rev-vdW-DF2 it had the lowest surface energy of 8 endings of 5 low-index faces that aren't polar, each in its smallest cell, at chemical potentials midway between those of the film's equilibria with its two neighbouring solids. In rev-vdW-DF2's tests of this slab with Cl, CO and an adatom, a finer k-mesh than the energies' moved an energy of adsorption by up to 0.02 eV (1.2%), a wider cell (where the site was the same) by 0.01 eV (1.1%), and more held layers by 0.04 eV (2.9%), where the percentages are of those energies' mean size.", "method": "Plane-wave PAW DFT in our DFT code. rev-vdW-DF2 made the structures and vibrations, from starts that learned potentials proposed, and r²SCAN+rVV10, optB88-vdW and RPBE are single points on those structures. optB88-vdW is close kin to rev-vdW-DF2, so their agreement shows little, and RPBE has no dispersion, so it binds large fragments too weakly. A star marks what is adsorbed. Each fragment is alone in its cell on a clean face, where a film that grows is crowded and rough. Energies are electronic, with no zero-point energy unless they say so. The slab is Al32Ni32, with its lowest 32 atoms held, in a cell of 0.94 nm² by 25 Å, with a dipole correction. Its k-mesh is 2×2 shifted for structures and 3×3 for energies, which are extrapolated from a Gaussian smearing of 0.2 eV. Each energy had a search for lower electronic states. rev-vdW-DF2's also tested for a magnet, and the other methods have spin only where it found one. Wavenumbers are with the slab held still, so by the reduced mass the stretch of a bond to one of its atoms is too low, by up to about half where that atom is much the lighter. Reactants and products are each at their lowest found, and apart, from runs that aren't among those timed here. For a metal complex that any cycle doses, a whole silane, H2, O2, O3 and N2O, that is only among the forms in which it lands from the gas. Atoms count as bonded within 1.22 times the sum of their covalent radii plus 0.1 Å, and hollows of different stacking aren't told apart.", "search": "The learned potential PET-MAD began 18 scans and 40 guesses with the bonds half made, and refined the lowest, which it also tried at 24 other places. Another learned potential climbed from 32 copies of the lowest tops. DFT tried 4 of the lowest paths, and a lower one may exist. Moves between sites and conformers are taken to be faster than the step. One calculator jumped between all these structures, which is the likely cause of any warning on its trajectory's energy.", "known_errors": ["Against 15 barriers of small molecules on Ru, Rh, Ir and NiAl, derived from measurements (three are those of functionals that match molecular beams, one of them RPBE), the mean absolute error was 0.41 eV (46% of the mean size) in rev-vdW-DF2, 0.50 (55%) in r²SCAN+rVV10, 0.35 (39%) in optB88-vdW and 0.16 (18%) in RPBE. On average rev-vdW-DF2 put the 7 from the gas 0.56 eV (77%) too low, the 5 splittings on the surface 0.29 eV (31%) too low and the 3 recombinations 0.28 eV (22%) too high. In rev-vdW-DF2, 29 differences between them of over 0.2 eV (0.87 on average) were 58% off, and 86% had the right sign. So rev-vdW-DF2 missed our pass mark (0.2 eV and 25%, with differences under 50% off and 85% right in sign). RPBE met it. Trends between faces are barely tested. No measured case had a halogen, a precursor or a large ligand, or was on Mo or a silicide.", "In all 26 whole reactions that were checked against tabulated enthalpies (of metal halides, carbonyls and RuO₄), all four methods put the way from the gaseous precursor to the film too far uphill, by a mean 1.6 to 1.9 eV a molecule (47% to 57% of the mean size). Their spread doesn't show this error, and how it's shared among the steps is unknown.", "A random 162 steps were searched again on PET-MAD alone, about three times as hard and from another seed. In rev-vdW-DF2 its top was over 0.1 eV lower (about 14% of a typical barrier) in 24, and that much higher in 11. Only 10 of the lower ones were converged saddles that lead to the products, and those were at most 0.5 eV lower.", "As a test of the program alone, VASP made r²SCAN+rVV10 single points on the same structures for 1099 steps of smaller fragments without spin. Its barriers differed from our DFT code's by a mean 0.004 eV (0.6% of their mean size), and by at most 0.03."], "outcome": "The top is a saddle that was converged on DFT's forces, with a negative curvature along its mode. DFT relaxations from its two sides gave the structures before and after it. Those could stop at 0.05 eV/Å, so either may be a shelf and no true minimum. The saddle's mode hardly changes the reacting Al–H distance, so it's mainly another motion, such as a turn, a slide or an approach to the slab.", "top_above_the_reactants_eV": {"rev-vdW-DF2": 0.07, "r²SCAN+rVV10": 0.04, "optB88-vdW": 0.09, "RPBE": 0.13, "range": "0.09 eV, of values near zero (0.05 eV without RPBE)"}, "reaction_energy_eV": {"rev-vdW-DF2": -0.7, "r²SCAN+rVV10": -0.89, "optB88-vdW": -0.55, "RPBE": -0.49, "range": "0.40 eV, 61% of their mean size (0.34 eV without RPBE)", "signs": "agree"}, "rates": {"about": "By transition-state theory, at kT/h over the highest in free energy of the top and the two sides, with no tunnelling, diffusion or count of equivalent paths. Where two fragments meet, a constant is per site, and is to be multiplied by both coverages. The adsorbate's atoms vibrate harmonically on a rigid slab, with imaginary modes and those under 50 cm⁻¹ raised to that, which understates the entropy of what is loosely bound.", "°C": [200, 300, 400], "forward": {"rev-vdW-DF2_zero_point_change_to_the_top_eV": -0.03, "rev-vdW-DF2_prefactor_over_the_top_at_300_°C_per_s": "2.9e+12", "log10_rate_constant_per_s": {"rev-vdW-DF2": [12.0, 12.1, 12.1], "r²SCAN+rVV10": [12.3, 12.3, 12.4], "optB88-vdW": [11.7, 11.9, 12.0], "RPBE": [11.4, 11.6, 11.7], "range": [0.9, 0.7, 0.7], "range_without_RPBE": [0.6, 0.4, 0.4]}}, "backward": {"rev-vdW-DF2_zero_point_change_to_the_top_eV": 0.01, "rev-vdW-DF2_prefactor_over_the_top_at_300_°C_per_s": "1.1e+13", "log10_rate_constant_per_s": {"rev-vdW-DF2": [4.8, 6.2, 7.3], "r²SCAN+rVV10": [3.0, 4.8, 6.0], "optB88-vdW": [6.1, 7.4, 8.2], "RPBE": [6.3, 7.5, 8.4], "range": [3.3, 2.7, 2.4], "range_without_RPBE": [3.1, 2.6, 2.2]}}}, "in_rev-vdW-DF2": {"apart": {"AlH(CH3)2Cl*": "Cl to 1 Al; H to 1 Al", "Al(CH3)2Cl*": "Al to 1 Al and 1 Ni; Cl to 1 Al", "H*": "H to 1 Al and 2 Ni"}, "along_the_path": {"before": {"eV_against_the_top_on_the_structures_mesh": -0.09, "parting_Al1–H11_Å": 1.72, "bonded": "Cl to 1 Al; H to 1 Al"}, "top": {"eV_against_the_top_on_the_structures_mesh": 0.0, "parting_Al1–H11_Å": 1.75, "bonded": "Cl to 1 Al; H to 1 Al"}, "after": {"eV_against_the_top_on_the_structures_mesh": -0.75, "parting_Al1–H11_Å": 4.12, "bonded": "Al to 1 Al and 1 Ni; Cl to 1 Al; H to 1 Al and 2 Ni"}}, "at_the_top": {"bonds_to_the_slab_Å": {"Cl10–Al(s)": [2.45], "H11–Al(s)": [1.73]}, "own_bonds_Å": {"Al1–C2": 1.96, "Al1–C6": 1.96, "Al1–Cl10": 2.3, "Al1–H11": 1.75}, "bader_charge_e": -0.83, "bader_charges_e": {"Al1": 2.26, "C2": -0.71, "C6": -0.72, "Cl10": -0.85}, "work_function_eV": {"clean": 4.89, "with_it": 4.85}, "largest_move_of_a_slab_atom_Å": 0.16, "wavenumbers_cm-1": "126i 29 45 48 93 102 112 127 133 162 195 307 322 554 580 603 661 681 702 710 1175 1181 1393 1394 1398 1402 1602 2924 2926 2996 2997 3002 3007", "structure_Å": "Al1 0.00 0.00 3.14; C2 -1.46 1.12 3.81; H3 -2.41 0.56 3.84; H4 -1.25 1.49 4.82; H5 -1.61 2.00 3.16; C6 0.66 -1.69 3.87; H7 1.55 -2.05 3.32; H8 -0.10 -2.48 3.82; H9 0.95 -1.58 4.93; Cl10 1.79 1.34 2.59; H11 -0.50 -0.25 1.48; Al(s) 1.73 1.40 0.14; Al(s) 0.04 -1.02 0.02"}}, "run_times": ["a search for a fragment's poses with the learned potential PET-MAD (75 atoms): 469 s on 16 vCPUs (AMD EPYC).", "a search for a step's saddles with the learned potential PET-MAD (75 atoms): 1,670 s on 16 vCPUs (AMD EPYC).", "rev-vdW-DF2 search for a saddle and its ends in our DFT code, with the learned potential PET-MAD choosing the steps, 2 runs (75 atoms): 513 to 784 s each on 16 vCPUs (AMD EPYC).", "rev-vdW-DF2 relaxation of a slab in our DFT code (64 atoms): 23 s on 16 vCPUs (AMD EPYC).", "rev-vdW-DF2 single point on a slab in our DFT code, with a search for lower electronic states, 3 runs (64 to 75 atoms): 12 to 215 s each on 16 vCPUs (AMD EPYC).", "r²SCAN+rVV10 single point on a slab in our DFT code, with a search for lower electronic states, 2 runs (64 to 75 atoms): 68 to 115 s each on 16 vCPUs (AMD EPYC).", "optB88-vdW single point on a slab in our DFT code, with a search for lower electronic states, 2 runs (64 to 75 atoms): 25 to 30 s each on 16 vCPUs (AMD EPYC).", "RPBE single point on a slab in our DFT code, with a search for lower electronic states, 2 runs (64 to 75 atoms): 17 to 36 s each on 16 vCPUs (AMD EPYC).", "searches for saddles and their ends with a learned potential, and not DFT (75 atoms): 20 s on one shared H100.", "rev-vdW-DF2 force constants of an adsorbate by finite differences in our DFT code, 2 runs (75 atoms): 460 to 499 s each on 16 vCPUs (AMD EPYC)."]}